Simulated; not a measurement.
{"formula": "LiBa4Y2Cu5O14", "space_group": "Fmm2", "property": "magnetic ground state among collinear orders", "method": {"name": "r²SCAN", "program": "dft", "known_error": "On oxides and halides that come out as metals without a U in our tests, it told rightly whether a magnet has a net moment or is an antiferromagnet in 25 of 44, and gave moments to 32 of 38 that have no magnetic order. Its competing phases and elements may have used any of our builds. Put on one zero, their energies agreed within 0.13 meV per atom in nine of ten, but about one magnetic run in fifty ended in another state."}, "notes": ["The moments are spins alone, and a site's is that within a sphere whose radius is about 0.4 of its atom's shortest bond.", "A label such as Cu2 counts that element's sites, in the structure's order.", "The polarisation is averaged over about 0.1 eV, and is negative since it favours the spin of the negative moments.", "Without a U, r²SCAN can turn an insulating oxide or halide with moments into a metal.", "r²SCAN can give a metal moments that are too large, or that the real one lacks, and can choose the wrong order."], "caution": "Some of these results are doubtful; see the notes after them.", "values": {"magnetic_order": "ferrimagnetic", "kind_of_order_is_decided_in_this_method": true, "net_moment_μB_per_formula_unit": 0.02, "magnetisation_T": 0.001, "site_moments_μB": {"Cu2": -0.37, "Cu5": 0.37}, "spin_polarisation_at_fermi_level_percent": -5, "list_of_orders": [{"order": "the ground state's order (spins opposed in all of the Cu2–Cu5 pairs at 3.81 Å, all at 3.86 Å, none of the Cu5–Cu5 pairs at 5.42 Å and all of the Cu2–Cu5 pairs at 11.64 Å)", "energy_meV_per_magnetic_atom": 0}, {"order": "spins opposed in none of the Cu2–Cu5 pairs at 3.81 Å, none at 3.86 Å, none of the Cu5–Cu5 pairs at 5.42 Å and all of the Cu2–Cu5 pairs at 11.64 Å", "energy_meV_per_magnetic_atom": 9.1}, {"order": "no moments", "energy_meV_per_magnetic_atom": 15.8}]}, "structure": {"cell": {"a": 7.616, "b": 7.723, "c": 23.316}, "sites": [["Li", "4a", 0, 0, 0], ["Ba", "8b", 0.25, 0.25, 0.0731], ["Ba", "8b", 0.25, 0.25, 0.2568], ["Y", "8b", 0.25, 0.25, 0.4172], ["Cu", "4a", 0, 0, 0.1651], ["Cu", "4a", 0, 0, 0.3424], ["Cu", "4a", 0, 0, 0.4807], ["Cu", "4a", 0, 0, 0.6666], ["Cu", "4a", 0, 0, 0.8417], ["O", "4a", 0, 0, 0.0858], ["O", "4a", 0, 0, 0.244], ["O", "4a", 0, 0, 0.5887], ["O", "4a", 0, 0, 0.7457], ["O", "8c", 0, 0.2381, 0.476], ["O", "8c", 0, 0.2498, 0.1657], ["O", "8c", 0, 0.2496, 0.8538], ["O", "8d", 0.2413, 0, 0.4758], ["O", "8d", 0.2499, 0, 0.8536]], "relaxed_in": "r²SCAN", "starting_structure": "a calculated one from the Materials Project"}, "ground_state": {"method": "r²SCAN", "program": "dft", "energy_above_hull_meV_per_atom": 7}, "notes_on_the_results": {"notes": ["By their coarse meshes of k-points, the list's energies can be several meV off.", "The crystal's relaxation began in space group Cm with 26 atoms in the primitive cell, and ended within 0.03 Å of the higher symmetry of space group Fmm2.", "Its opposed Cu moments are equal, as in an antiferromagnet, and it counts as ferrimagnetic only because no symmetry relates their sites. Spins are opposed in all of the Cu2–Cu5 pairs at 3.81 Å and in all at 3.86 Å. The pairs that O bridges at over 140° are Cu–O–Cu at 3.81 Å (164°) and 3.86 Å (164°), all opposed.", "This is the lowest state found from 14 collinear starts. The list's distances and energies, per magnetic atom, are from rougher runs with fewer k-points, on the structure relaxed from parallel spins. Some spins of a parallel start turned over by themselves, so there is no relaxed parallel state to compare with. The list leaves out further states, from +20 up. The atoms that count as magnetic here are 2/5 of the Cu."]}}